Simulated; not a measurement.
{"formula": "Ag2AlSbTe4", "space_group": "I-4", "property": "orbital make-up of the electronic states", "method": {"name": "r²SCAN+rVV10, with Löwdin's projections of the states", "program": "our DFT code", "known_error": "In our tests on 61 crystals, our DFT code and VASP agreed within 0.05 eV on a centre and 1 point on a share nine times in ten, but another choice of orbitals often changes a share by 10 to 60% of itself, and typically moves a centre by 0.1 eV, or by 0.3 for an early metal's d and 0.7 for a metal's p."}, "notes": ["Our DFT code projects the states on free atoms' orbitals, made orthogonal by Löwdin's method, and our own script averages over energy, so counts and shares are approximate.", "A shell's centre is the mean energy of the middle 80% of its filled states, over all its element's atoms, and its marks are the means around their 10% and 90% points. Its count includes its share of the bonds, so a formally empty shell has one too.", "Energies are from the valence-band top, and states are counted down to −12 eV, or −17 for Al 3p, Sb 5s, Sb 5p, Te 5s and Te 5p. A shell may have gaps between its marks, so its centre is a mean and needn't be a level. Weight in a distant band can pull a mark far out, and the centre too.", "The shares of the highest filled and the lowest empty state are means over any states that are degenerate with them. Those within 0.3 eV can differ, since a flatter band nearby can outweigh that state.", "The rest of the states lies in shells that aren't named, such as most elements' outer s, or in no orbital, as between the atoms. Most metals' empty p shells aren't projected on, so their neighbours' counts and shares take in part of that weight.", "These states are calculated without spin–orbit coupling, which would split Sb 5p and Te 5p.", "The remaining notes are on the crystal's structure and ground state.", "r²SCAN+rVV10 puts Cu's and Ag's filled d levels too high, so such a compound's gap is typically 0.6 to 1.1 eV too narrow, and can close.", "With spin–orbit coupling a gap in r²SCAN+rVV10 is usually too narrow, so it needn't be nearer the real one than the gap without."], "structure": {"cell": {"a": 6.465, "c": 12.782}, "sites": [["Ag", "2a", 0, 0, 0], ["Ag", "2c", 0, 0.5, 0.25], ["Al", "2b", 0, 0, 0.5], ["Sb", "2d", 0, 0.5, 0.75], ["Te", "8g", 0.2242, 0.2533, 0.3861]], "relaxed_in": "r²SCAN+rVV10", "starting_structure": "a calculated one from the Alexandria database"}, "values": {"filled_shells": {"Ag 4d": {"electrons_per_atom": 9.9, "centre_eV": -4.26, "lower_mark_eV": -4.9, "upper_mark_eV": -2.6}, "Al 3p": {"electrons_per_atom": 1.8, "centre_eV": null, "lower_mark_eV": null, "upper_mark_eV": -2.0}, "Sb 5s": {"electrons_per_atom": 2.0, "centre_eV": -9.19, "lower_mark_eV": -12.4, "upper_mark_eV": -1.9}, "Sb 5p": {"electrons_per_atom": 2.7, "centre_eV": -3.8, "lower_mark_eV": null, "upper_mark_eV": -1.9}, "Te 5s": {"electrons_per_atom": 1.8, "centre_eV": -11.63, "lower_mark_eV": -12.4, "upper_mark_eV": -7.6}, "Te 5p": {"electrons_per_atom": 4.5, "centre_eV": -3.04, "lower_mark_eV": -5.3, "upper_mark_eV": -0.8}}, "shares_within_0.3_eV_of_the_valence_band_top_percent": {"Te 5p": 76, "Sb 5s": 11, "Ag 4d": 6, "Sb 5p": 2, "Al 3p": 2, "Te 5s": 1, "the rest": 3}, "shares_within_0.3_eV_of_the_conduction_band_bottom_percent": {"Sb 5p": 45, "Te 5p": 28, "Al 3p": 8, "Te 5s": 6, "Ag 4d": 1, "the rest": 12}, "shares_of_the_highest_filled_state_percent": {"Te 5p": 79, "Sb 5s": 10, "Ag 4d": 7, "Sb 5p": 1, "the rest": 2}, "shares_of_the_lowest_empty_state_percent": {"Sb 5p": 52, "Te 5p": 26, "Te 5s": 6, "Al 3p": 2, "Ag 4d": 1, "the rest": 12}}, "ground_state": {"method": "r²SCAN+rVV10", "program": "our DFT code", "energy_above_hull_meV_per_atom": 121, "magnetic_order": "none"}, "notes_on_the_results": {"notes": ["Part of Al 3p lies far down, among the s bands, which pull its lower mark down to −11.8 eV, and can pull its centre too, which comes out at −5.55 eV, so neither is given as a value.", "Part of Sb 5p lies far down, among the s bands, which pull its lower mark down to −8.1 eV, so that isn't given as a value."]}, "run_times": {"this_property": ["Our DFT code, r²SCAN+rVV10 single point with density of states (8 atoms, 5×5×5 k-mesh, 10×10×10 k-mesh for the density of states): 32 s on 16 vCPUs (AMD EPYC)."]}}